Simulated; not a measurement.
{"formula": "AcCl3", "space_group": "P6_3/m", "property": "point defect", "of": {"defect": "S on Cl's site"}, "method": {"name": "HSE06 supercell at one k-point, with the atoms held where r²SCAN+rVV10 left them after a search in PBEsol, and corrected for its size", "program": "VASP 6.6.1, with our DFT code for the band gap and the permittivities, and pydefect 0.10.1 for the correction", "known_error": "Only two deep acceptors' levels were checked, which were 0.06 and 0.13 eV deeper than measured."}, "notes": ["Charges from +3 to −1 were calculated, in a supercell of 48 atoms whose images lie 11.9 Å apart. There, at one mean-value k-point, away from Γ, VASP relaxed 15 defect structures with PBEsol, and then, with r²SCAN+rVV10, the best at each charge that the defect held. A relaxation stops, often at its first step in the second functional, once it is predicted to gain under 4 meV more in the first or 8 meV in the second, and that gain is counted. One that runs out of steps may have up to 50 meV left. The size correction (after Kumagai and Oba) uses a static permittivity of 7.0 to 9.3 by axis.", "The remaining notes are on the crystal's structure and ground state.", "The gap of a halide in r²SCAN+rVV10 is typically 25 to 35% too narrow, by our tests."], "caution": "Some of these results are doubtful; see the notes after them.", "structure": {"cell": {"a": 7.615, "c": 4.553}, "sites": [["Ac", "2c", "1/3", "2/3", 0.25], ["Cl", "6h", 0.3861, 0.0867, 0.25]], "relaxed_in": "r²SCAN+rVV10", "starting_structure": "a measured one from the Crystallography Open Database"}, "values": {"host_band_gap_eV": 6.37, "stable_charges": [3, 1, 0, -1], "further_charges_may_be_stable": true, "transition_levels": [{"charges": "+3/+1", "above_valence_band_eV": 1.01, "below_conduction_band_eV": 5.36}, {"charges": "+1/0", "above_valence_band_eV": 1.96, "below_conduction_band_eV": 4.41}, {"charges": "0/-1", "above_valence_band_eV": 2.52, "below_conduction_band_eV": 3.85}]}, "ground_state": {"method": "r²SCAN+rVV10", "program": "our DFT code", "energy_above_hull_meV_per_atom": 0, "magnetic_order": "none"}, "notes_on_the_results": {"notes": ["VASP then ran HSE06 on five of the defect's structures and on the perfect cell, with the atoms held. Those are the states that were stable in r²SCAN or might become so, and the hybrid hasn't tested any other charge. The valence-band top is the perfect cell's highest level, moved by r²SCAN's step from its k-point to the true top, and the gap of 6.4 eV is HSE06's by our DFT code. These values leave out spin–orbit coupling, which narrows the ground state's gap by 0.05 eV.", "As the Fermi level rises through the gap, the defect's charge goes from +3 to +1, then 0, then −1. (+3/+1) lies 1.01 eV above the valence-band top and 5.36 eV below the conduction-band bottom. It takes more than one electron at once (negative U), and there the charge +2 lies 0.33 eV higher. (+1/0) lies 1.96 eV above the valence-band top and 4.41 eV below the conduction-band bottom. (0/−1) lies 2.52 eV above the valence-band top and 3.85 eV below the conduction-band bottom.", "Counting from the valence-band top, the study from r²SCAN+rVV10's energies, in the same gap, has (+3/+1) at 0.95 eV; (+1/0) at 1.73 eV; (0/−1) at 2.55 eV.", "At a charge of −1, it has 3 Ac at 2.87 Å and 8 Cl at 3.54 to 3.59 Å, where Cl had 3 Ac at 3.02 to 3.04 Å and 8 Cl at 3.50 Å. At a charge of 0, with one unpaired electron and 86% of the atoms' spin on one S, it has 3 Ac at 3.02 Å and 8 Cl at 3.30 to 3.58 Å, where Cl had 3 Ac at 3.02 to 3.04 Å and 8 Cl at 3.50 Å. At a charge of +1, it has 5 Cl at 2.10 to 3.58 Å and 2 Ac at 3.03 to 3.12 Å, where Cl had 3 Ac at 3.02 to 3.04 Å and 8 Cl at 3.50 Å (of which 1 Ac is now 3.42 Å away and 3 Cl are now 3.81 to 4.02 Å away), and lies 0.7 Å off the site, and one Cl atom has moved 0.8 Å towards the defect's site. At a charge of +3, it has 4 Cl at 2.04 to 3.26 Å, where Cl had 3 Ac at 3.02 to 3.04 Å and 8 Cl at 3.50 Å (of which 3 Ac are now 3.79 to 4.23 Å away and 4 Cl are now 4.14 to 4.78 Å away), and lies 1.4 Å off the site, and 2 Cl atoms have moved 1.1 to 1.2 Å towards the defect's site.", "No charge more positive than +3 was calculated, though it may reach one, so a level may be missing. Only the nearest neighbours are listed, so longer bonds may be left out.", "HSE06 often makes so wide a gap too narrow, by a few tenths of an eV or, in the widest, by over 2 eV, so levels may lie further from one edge or both than is given, and one just inside the true gap may be missed.", "The remaining notes are on the crystal's structure and ground state.", "Learned potentials relaxed some other structures of this formula and put them higher, and DFT didn't calculate them, so one may still be lower."]}, "run_times": {"this_property": ["Our DFT code, r²SCAN single point, 2 runs (8 atoms): 4 s (45 k-points) and 9 s (200 k-points) on 4 vCPUs (AMD EPYC).", "Our DFT code, r²SCAN single point with band energies, 3 runs (8 atoms): from 4 s (45 k-points, bands at 11 k-points) to 10 s (112 k-points, bands at 4 k-points) on 4 vCPUs (AMD EPYC), summing to 23 s.", "Our DFT code, HSE06 single point with band energies (8 atoms, 36 k-points, bands at 1 k-point): 40 s on 16 vCPUs (AMD EPYC).", "Our DFT code, r²SCAN DFPT Γ-point phonons, permittivity and Born charges with their ground state (8 atoms, 45 k-points, 96-point k-mesh for the field's response in a reduced basis, 640-point k-mesh for the sum of the electric susceptibility): 2.0 min on 16 vCPUs (AMD EPYC).", "pydefect, finite-size charge corrections, 20 runs: 2 to 3 s each on 4 vCPUs (Intel Xeon), summing to 44 s.", "Its runs, timed or not, include those on the perfect crystal, and the semilocal search for the defect's structures."]}}